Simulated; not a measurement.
{"title": "Ligand exchange on a hydrogen-ended face, on Si(100)-(2×1), with one H on each dimer atom: SiI₄ binds at Si–H and loses I as HI", "sort": "ligand exchange on a hydrogen-ended face", "process": "Steps of this sort occur in a precursor's half-cycle of atomic layer deposition. These molecules and this surface are one of many combinations that were calculated for comparison, and need not be a working process.", "equation": "Si–H* + SiI₄ → Si–SiI₃* + HI", "notation": "A star marks what is bound to the surface.", "surface": "Si(100)-(2×1), with one H on each dimer atom", "molecules": ["SiI₄, silicon tetraiodide", "HI, hydrogen iodide"], "series": [{"series": "on several surfaces: SiI₄ binds at X–H and loses I as HI", "what_changes": "the surface", "here": "Si(100)-(2×1), with one H on each dimer atom"}, {"series": "on Si(100)-(2×1), with one H on each dimer atom: MI₄ binds at Si–H and loses I as HI", "what_changes": "the central atom M", "here": "Si"}, {"series": "on Si(100)-(2×1), with one H on each dimer atom: SiL₄ binds at Si–H and loses L as HL", "what_changes": "the ligand L", "here": "I"}, {"series": "on Si(100)-(2×1), with one H on each dimer atom: a precursor of Si binds at Si–H and loses I as HI", "what_changes": "the rest of the precursor", "here": "SiI₄"}], "method": {"slab": "The slab was cut from the bulk crystal, with 7 atomic layers and an H-capped back. The lowest 2 layers and their H are held. The cell has r²SCAN+rVV10's own lattice constants. This is the flat monohydride, whereas a wafer that was last cleaned in HF is rougher and richer in H. For this record DFT relaxed all but the 32 held atoms of the slab's 80 (Si₅₆H₂₄), in a periodic cell of 10.87 by 10.87 Å at 90° (1.18 nm²) that is 27.5 Å high. Any DFT that went into making the slab beforehand, as for its lattice constants, was done in our DFT code, another plane-wave PAW code.", "dft": "Plane-wave PAW DFT in VASP 6.6.1, with a cutoff of 500 eV, a 2×2 mesh of k-points shifted from Γ by 0.5 and 0.5 of a step, Gaussian smearing of 0.01 eV and a dipole correction. Each gas is one molecule in a box, at the same cutoff. The PAW datasets are VASP's H_GW, I and Si, whose projectors are applied in real space on slabs. Structures were converged on r²SCAN+rVV10's own forces, to 0.03 eV/Å unless a doubt says otherwise, by our optimiser, in which a learned potential only chooses the next point. Each energy is then a single point from a fresh start, with its total moment held at a whole number. Where a closed shell on a slab had orbitals that polarise easily, or a narrow gap, a start with opposed moments was tried too, and a triplet if that won, if the gap was narrow or, in r²SCAN+rVV10, if one atom had filled and empty levels close together. A molecule with a small gap was tried at other total moments. Other methods began from r²SCAN+rVV10's moments, and on a slab kept an open shell's total. The lowest state is given, and that search can miss a lower one. The values in HSE06-D3(BJ), rev-vdW-DF2 and RPBE are such single points on r²SCAN+rVV10's structures, and not those methods' own minima or saddles. RPBE has no dispersion term, so can put a state that dispersion binds, as it does a large adsorbed molecule, far too high. Short launches in RPBE start each run, seed its spins, and print the charges of r²SCAN+rVV10's orbitals, which they then hold still. Their energies and forces, of which VASP can warn, aren't used.", "search": "Paths were searched with the potential PET-MAD (PET-MAD-S 1.6, learned from r²SCAN without spin), with D3(BJ) added. From 2 choices of reacting atoms it relaxed 197 poses with the bonds half made, tried to climb from 10 of them to saddles, and drove the bonds from 20 other starts, and found 17 paths, repeats included. A second learned potential made 124 further searches for saddles and relaxed 200 poses of the adsorbed gas. 3 of the lowest paths were then tried in DFT. The record gives one that runs downhill from the gas if there is one, and otherwise the lowest, preferring those without side reactions. Each saddle has a negative curvature in DFT, and was followed down on both sides. A lower path, or another reaction altogether, may exist. Any barrier between the gas and the path's start wasn't searched for in DFT.", "clusters": "A value “on a cluster” is the slab's in HSE06-D3(BJ), plus the named method's less HSE06-D3(BJ)'s on H10I4Si5, which is cut from each structure around the reacting atoms, with H on its 8 cut bonds. A gas is its own cluster. Those runs are PySCF's, all-electron and scalar-relativistic (X2C), with density fitting and no counterpoise correction. The functionals are in x2c-TZVPPall with added diffuse functions, and the VV10 and rVV10 terms are evaluated on densities that were converged without them. Whatever the cluster leaves out, such as most of a molecule's binding by dispersion, stays the hybrid's. As a test of the cut, the change from r²SCAN+rVV10 to HSE06-D3(BJ) in the barrier differs by 0.18 eV between cluster and slab, or 9% of that value. In six other cases, ωB97M-V's values on a cluster lay a mean 0.07 eV (6%) from its values on the whole slab in our DFT code, mostly binding more, and 0.19 eV (25%) for one adsorption.", "zero_point_terms": "They are harmonic, from the vibrations of 11 atoms at and around the reacting bonds, with all the others held. Each is for r²SCAN+rVV10's own states, and needn't suit a method whose value is between others. DFT's are from central differences of 0.03 Å, which soften the turning of an X–H, so that a free H₂'s or HF's reads up to about 200i cm⁻¹. "}, "known_errors": ["This sort of step hasn't been checked against measurements. Where 17 of our saddles' energies from the gas were set against experiments, mostly for small molecules on silicon and metals, r²SCAN+rVV10 was off by 0.38 eV on average (70% of their mean size), and too low in 16. On the same structures the error was 0.30 eV (55%) in rev-vdW-DF2, 0.28 eV (51%) in RPBE. These checks, and any counts of repeated searches, are from calculations in our DFT code, another code. On our DFT code's structures for 81 cases, VASP's barriers and energies differed from that code's by a mean 0.016 eV in r²SCAN+rVV10 (1.4% of their mean size), by 0.009 eV or less in HSE06-D3(BJ) and RPBE (under 1%), and by 0.031 eV in rev-vdW-DF2 (3%). In the 38 quickest of 64 cases that were repeated whole, r²SCAN+rVV10's values differed by a median 0.013 eV (1%). But three of those searches ended with another path or site, and had values up to fourfold, or 1.5 eV, apart.", "In 97 random steps of this kind, searched with one potential, a second search with twice the tries found a path more than 0.1 eV lower, or one with no barrier, in 16, where barriers averaged 0.9 eV. Three slower ones hadn't ended, and neither search can find a mechanism that wasn't among its routes.", "In our DFT code, a finer k-mesh moved barriers and reaction energies by under 0.01 eV on average (under 1%), and by 0.17 eV at most.", "Energies are electronic ones, extrapolated to no smearing, with no zero-point, thermal or entropy terms and no spin–orbit coupling. They hold for this slab and coverage, and the slab's size wasn't varied for this case."], "doubts": ["Some of these results are doubtful; see the notes after them."], "reacting_bonds": {"site_and_mechanism": "at a SiH bonded to three Si, with that group's own hydrogen", "bonds_to_form": ["H79–I82", "Si81–Si55"], "bonds_to_break": ["Si55–H79", "Si81–I82"]}, "outcome": "One saddle was found on the path.", "values": [{"quantity": "barrier", "definition": "The energy of the saddle less that of the path's start.", "eV": {"r²SCAN+rVV10": 1.91, "HSE06-D3(BJ)": 1.73, "rev-vdW-DF2": 1.68, "RPBE": 2.49, "ωB97M-V on a cluster": 2.0}, "agreement": "The slab's 3 methods with dispersion span 0.23 eV, or 12% of r²SCAN+rVV10's value.", "zero_point_term_to_add_eV": {"r²SCAN+rVV10": -0.07}}, {"quantity": "saddle's energy from the gas", "definition": "The energy of the saddle less that of the reactants apart. It's negative where the saddle lies below the gas's level.", "eV": {"r²SCAN+rVV10": 1.46, "HSE06-D3(BJ)": 0.97, "rev-vdW-DF2": 1.16, "RPBE": 2.79, "ωB97M-V on a cluster": 1.3}, "agreement": "The slab's 3 methods with dispersion agree on the sign, and span 0.49 eV, or 34% of r²SCAN+rVV10's value. RPBE, without dispersion, has the same sign as r²SCAN+rVV10.", "zero_point_term_to_add_eV": {"r²SCAN+rVV10": -0.07}}, {"quantity": "reverse barrier", "definition": "The energy of the saddle less that of the path's end.", "eV": {"r²SCAN+rVV10": 1.6, "HSE06-D3(BJ)": 1.62, "rev-vdW-DF2": 1.45, "RPBE": 1.88, "ωB97M-V on a cluster": 1.76}, "agreement": "The slab's 3 methods with dispersion span 0.17 eV, or 11% of r²SCAN+rVV10's value.", "zero_point_term_to_add_eV": {"r²SCAN+rVV10": -0.02}}, {"quantity": "largest rise", "definition": "Each method's own largest rise from one state to a later one, between the reactants and the products, among the states that it calculated. In r²SCAN+rVV10 it's from the path's start to the saddle.", "eV": {"r²SCAN+rVV10": 1.91, "HSE06-D3(BJ)": 1.73, "rev-vdW-DF2": 1.68, "RPBE": 2.79, "ωB97M-V on a cluster": 2.0}, "agreement": "The slab's 3 methods with dispersion span 0.23 eV, or 12% of r²SCAN+rVV10's value.", "zero_point_term_to_add_eV": {"r²SCAN+rVV10": -0.07}}, {"quantity": "adsorption energy", "definition": "The energy of the path's start less that of the reactants apart. It's negative where the gas binds, before it reacts. Only places near the reacting sites were searched.", "eV": {"r²SCAN+rVV10": -0.45, "HSE06-D3(BJ)": -0.76, "rev-vdW-DF2": -0.52, "RPBE": 0.31, "ωB97M-V on a cluster": -0.7}, "agreement": "The slab's 3 methods with dispersion agree on the sign, and span 0.31 eV, or 69% of r²SCAN+rVV10's value. RPBE, without dispersion, has the opposite sign to r²SCAN+rVV10.", "zero_point_term_to_add_eV": {"r²SCAN+rVV10": 0.01}}, {"quantity": "reaction energy", "definition": "The energy of the products apart less that of the reactants apart. It's negative where the step releases energy. The surface after was relaxed from this path's end, and may not be in its lowest form.", "eV": {"r²SCAN+rVV10": 0.12, "HSE06-D3(BJ)": -0.28, "rev-vdW-DF2": 0.0, "RPBE": 0.87, "ωB97M-V on a cluster": -0.14}, "agreement": "The slab's 3 methods with dispersion disagree on the sign, and span 0.40 eV, or 333% of r²SCAN+rVV10's value. RPBE, without dispersion, has the same sign as r²SCAN+rVV10. ωB97M-V on a cluster has the opposite sign to r²SCAN+rVV10.", "zero_point_term_to_add_eV": {"r²SCAN+rVV10": -0.06}}, {"quantity": "reaction energy before anything leaves", "definition": "The energy of the path's end less that of the reactants apart.", "eV": {"r²SCAN+rVV10": -0.14, "HSE06-D3(BJ)": -0.65, "rev-vdW-DF2": -0.29, "RPBE": 0.91, "ωB97M-V on a cluster": -0.46}, "agreement": "The slab's 3 methods with dispersion agree on the sign, and span 0.51 eV, or 364% of r²SCAN+rVV10's value. RPBE, without dispersion, has the opposite sign to r²SCAN+rVV10.", "zero_point_term_to_add_eV": {"r²SCAN+rVV10": -0.05}}, {"quantity": "desorption energy of what leaves", "definition": "The energy of the products apart less that of the path's end. It includes the surface's relaxation afterwards, and no barrier to it was searched for.", "eV": {"r²SCAN+rVV10": 0.25, "HSE06-D3(BJ)": 0.37, "rev-vdW-DF2": 0.29, "RPBE": -0.04, "ωB97M-V on a cluster": 0.31}, "agreement": "The slab's 3 methods with dispersion agree on the sign, and span 0.12 eV, or 48% of r²SCAN+rVV10's value. RPBE, without dispersion, has the opposite sign to r²SCAN+rVV10.", "zero_point_term_to_add_eV": {"r²SCAN+rVV10": -0.02}}], "rate_constants": {"about": "log₁₀ of rates in s⁻¹ over one saddle at one site, by harmonic transition-state theory. Each takes its method's energies, and r²SCAN+rVV10's quantum vibrations of the atoms that the zero-point terms cover, with those under 50 cm⁻¹ raised to that. The spread is that of the methods with dispersion. It isn't the whole error, since tunnelling, other paths, anharmonic motion and the other atoms' entropy are left out. None is given where a barrier is too low for the theory, or from a molecule that the method binds by under 3kT. They haven't been checked against measurements, and aren't rates of growth or etching.", "tables": [{"of": "From the gas over the saddle. It's for a free site and an ideal gas at 1 Torr, and holds while adsorbed molecules mostly desorb again. None is given where they would mostly fill the site.", "rates": [{"celsius": 100, "log10_per_second": {"r²SCAN+rVV10": -19.2, "HSE06-D3(BJ)": -12.5, "rev-vdW-DF2": -15.2, "RPBE": -37.2, "ωB97M-V on a cluster": -17.1}, "spread_in_decades": 6.7}, {"celsius": 200, "log10_per_second": {"r²SCAN+rVV10": -14.9, "HSE06-D3(BJ)": -9.7, "rev-vdW-DF2": -11.8, "RPBE": -29.2, "ωB97M-V on a cluster": -13.3}, "spread_in_decades": 5.2}, {"celsius": 300, "log10_per_second": {"r²SCAN+rVV10": -12.2, "HSE06-D3(BJ)": -7.8, "rev-vdW-DF2": -9.6, "RPBE": -23.9, "ωB97M-V on a cluster": -10.8}, "spread_in_decades": 4.4}, {"celsius": 400, "log10_per_second": {"r²SCAN+rVV10": -10.2, "HSE06-D3(BJ)": -6.5, "rev-vdW-DF2": -8.0, "RPBE": -20.2, "ωB97M-V on a cluster": -9.0}, "spread_in_decades": 3.7}]}, {"of": "From the path's start over the saddle. The molecule can desorb instead, so this doesn't rank gases by how readily they react.", "rates": [{"celsius": 100, "log10_per_second": {"r²SCAN+rVV10": -11.8, "HSE06-D3(BJ)": -9.4, "rev-vdW-DF2": -8.7, "RPBE": null, "ωB97M-V on a cluster": -13.1}, "spread_in_decades": 4.4}, {"celsius": 200, "log10_per_second": {"r²SCAN+rVV10": -6.5, "HSE06-D3(BJ)": -4.6, "rev-vdW-DF2": -4.0, "RPBE": null, "ωB97M-V on a cluster": -7.5}, "spread_in_decades": 3.5}, {"celsius": 300, "log10_per_second": {"r²SCAN+rVV10": -3.0, "HSE06-D3(BJ)": -1.4, "rev-vdW-DF2": -1.0, "RPBE": null, "ωB97M-V on a cluster": -3.9}, "spread_in_decades": 2.9}, {"celsius": 400, "log10_per_second": {"r²SCAN+rVV10": -0.6, "HSE06-D3(BJ)": 0.8, "rev-vdW-DF2": 1.1, "RPBE": null, "ωB97M-V on a cluster": -1.3}, "spread_in_decades": 2.4}]}, {"of": "Backwards from the path's end over the saddle. The molecule can desorb instead, so this doesn't rank gases by how readily they react.", "rates": [{"celsius": 100, "log10_per_second": {"r²SCAN+rVV10": -9.3, "HSE06-D3(BJ)": -9.5, "rev-vdW-DF2": -7.3, "RPBE": null, "ωB97M-V on a cluster": -11.5}, "spread_in_decades": 4.2}, {"celsius": 200, "log10_per_second": {"r²SCAN+rVV10": -4.8, "HSE06-D3(BJ)": -5.0, "rev-vdW-DF2": -3.3, "RPBE": null, "ωB97M-V on a cluster": -6.6}, "spread_in_decades": 3.3}, {"celsius": 300, "log10_per_second": {"r²SCAN+rVV10": -1.9, "HSE06-D3(BJ)": -2.1, "rev-vdW-DF2": -0.6, "RPBE": null, "ωB97M-V on a cluster": -3.4}, "spread_in_decades": 2.8}, {"celsius": 400, "log10_per_second": {"r²SCAN+rVV10": 0.1, "HSE06-D3(BJ)": 0.0, "rev-vdW-DF2": 1.2, "RPBE": null, "ωB97M-V on a cluster": -1.1}, "spread_in_decades": 2.3}]}]}, "notes": ["A separate search over sites and conformers found no product of this equation alone that lies more than 0.05 eV below this path's.", "HSE06-D3(BJ)'s exact exchange is on VASP's coarser grid (PRECFOCK = Fast). "], "states": {"about": "All of these are r²SCAN+rVV10's, unless a key names another method. An atom's number is its place in the cell, and a bonded neighbour is any atom within about 1.3 times the sum of the covalent radii, which at a saddle can be a mere contact. Energies count from the surface before the step, with any arriving gas far away. An imaginary wavenumber is from DFT's curvature along a direction that the optimiser's model gave, so its size is roughly a lower limit. Stiff vibrations are the harmonic ones above 1300 cm⁻¹, of the atoms around the reacting bonds alone. A slab's gap and edges are those of the whole thin slab at its k-points, surface states and underside included, so they aren't the material's own. Those points omit Γ, so they can overstate even the slab's gap, and serve only to compare states. Where a molecule has no bound empty level, its LUMO is a state of its box. The dipole is the whole cell's, and is positive where its positive end is on top. Bader's charges are left out where their basins were doubtful, and on a slab with covalent bonds between like atoms, where their signs can mislead. Hirshfeld's are on another scale, and are usually several times smaller. ", "in_order": [{"state": "the surface before the step", "is": "a minimum", "lengths_Å": {"Si55–H79": 1.49}, "stiff_vibrations_per_cm": [2153, 2159], "bonded_neighbours_Å": {"Si55": "H79 1.49, Si47 2.35, Si42 2.36, Si54 2.41", "H79": "Si55 1.49"}, "hirshfeld_charges_e": {"Si55": 0.07, "H79": -0.07}, "gap_eV": {"r²SCAN+rVV10": 1.69, "HSE06-D3(BJ)": 2.12}, "band_edges_from_the_vacuum_eV": {"r²SCAN+rVV10": {"highest_filled": -5.25, "lowest_empty": -3.56}, "HSE06-D3(BJ)": {"highest_filled": -5.5, "lowest_empty": -3.38}}, "dipole_e_Å": 0.04}, {"state": "the arriving gas", "is": "a molecule of SiI₄", "lengths_Å": {"Si81–I82": 2.44}, "bonded_neighbours_Å": {"Si81": "I83 2.44, I84 2.44, I85 2.44, I82 2.44", "I82": "Si81 2.44"}, "hirshfeld_charges_e": {"Si81": 0.17, "I82": -0.04}, "homo_lumo_gap_eV": {"r²SCAN+rVV10": 3.62, "HSE06-D3(BJ)": 4.26}}, {"state": "the path's start", "is": "a minimum", "energy_eV": -0.45, "lengths_Å": {"H79–I82": 3.2, "Si81–Si55": 4.66, "Si55–H79": 1.49, "Si81–I82": 2.44}, "stiff_vibrations_per_cm": [2150, 2202], "bonded_neighbours_Å": {"Si55": "H79 1.49, Si47 2.35, Si42 2.35, Si54 2.40", "H79": "Si55 1.49", "Si81": "I85 2.44, I83 2.44, I82 2.44, I84 2.44", "I82": "Si81 2.44"}, "hirshfeld_charges_e": {"Si55": 0.05, "H79": -0.1, "Si81": 0.18, "I82": -0.01}, "gap_eV": {"r²SCAN+rVV10": 1.69, "HSE06-D3(BJ)": 2.12}, "dipole_e_Å": 0.07}, {"state": "the saddle", "is": "a saddle", "energy_eV": 1.46, "lengths_Å": {"H79–I82": 2.35, "Si81–Si55": 2.9, "Si55–H79": 1.78, "Si81–I82": 3.31}, "angles_deg": {"Si55–H79–I82": 133, "Si81–I82–H79": 28, "H79–Si55–Si81": 31, "I82–Si81–Si55": 75}, "imaginary_wavenumber_per_cm": 455, "stiff_vibrations_per_cm": [1455, 2210], "bonded_neighbours_Å": {"Si55": "H79 1.78, Si42 2.36, Si47 2.36, Si54 2.41, Si81 2.90", "H79": "Si81 1.64, Si55 1.78", "Si81": "H79 1.64, I85 2.43, I83 2.43, I84 2.47, Si55 2.90", "I82": "none"}, "hirshfeld_charges_e": {"Si55": 0.08, "H79": -0.06, "Si81": 0.2, "I82": -0.2}, "gap_eV": {"r²SCAN+rVV10": 1.3, "HSE06-D3(BJ)": 1.74}, "dipole_e_Å": -0.28}, {"state": "the path's end", "is": "a minimum", "energy_eV": -0.14, "lengths_Å": {"H79–I82": 1.62, "Si81–Si55": 2.36, "Si55–H79": 4.83, "Si81–I82": 5.45}, "stiff_vibrations_per_cm": [2195, 2235], "bonded_neighbours_Å": {"Si55": "Si81 2.36, Si42 2.36, Si47 2.38, Si54 2.41", "H79": "I82 1.62", "Si81": "Si55 2.36, I83 2.45, I84 2.46, I85 2.48", "I82": "H79 1.62"}, "hirshfeld_charges_e": {"Si55": 0.0, "H79": 0.01, "Si81": 0.14, "I82": -0.02}, "gap_eV": {"r²SCAN+rVV10": 1.67, "HSE06-D3(BJ)": 2.1}, "dipole_e_Å": -0.15}, {"state": "the surface after the step", "is": "a minimum", "lengths_Å": {"Si81–Si55": 2.36}, "stiff_vibrations_per_cm": [2178], "bonded_neighbours_Å": {"Si55": "Si81 2.36, Si42 2.36, Si47 2.38, Si54 2.41", "Si81": "Si55 2.36, I83 2.45, I84 2.46, I85 2.47"}, "hirshfeld_charges_e": {"Si55": 0.0, "Si81": 0.14}, "gap_eV": {"r²SCAN+rVV10": 1.68, "HSE06-D3(BJ)": 2.11}, "band_edges_from_the_vacuum_eV": {"r²SCAN+rVV10": {"highest_filled": -5.49, "lowest_empty": -3.82}, "HSE06-D3(BJ)": {"highest_filled": -5.76, "lowest_empty": -3.65}}, "dipole_e_Å": -0.11}, {"state": "the leaving gas", "is": "a molecule of HI", "lengths_Å": {"H79–I82": 1.61}, "stiff_vibrations_per_cm": [2342], "bonded_neighbours_Å": {"H79": "I82 1.61", "I82": "H79 1.61"}, "hirshfeld_charges_e": {"H79": 0.04, "I82": -0.04}, "homo_lumo_gap_eV": {"r²SCAN+rVV10": 5.61, "HSE06-D3(BJ)": 6.2}}]}, "structures": {"about": "Positions in Å of the reacting groups and the atoms that hold them, with the vacuum along +z. The slab is periodic in its plane, so two bonded atoms may be printed a cell apart. The minima and saddles are r²SCAN+rVV10's.", "the path's start": "Si42 6.87 9.44 13.71; Si47 9.60 12.16 13.72; Si54 10.36 8.66 14.94; Si55 8.66 10.36 14.91; H79 8.27 10.74 16.30; Si81 7.76 11.87 19.23; I82 9.70 10.38 19.15; I83 8.19 13.86 17.89; I84 5.79 10.73 18.35; I85 7.35 12.52 21.54", "the saddle": "Si42 6.83 9.41 13.77; Si47 9.60 12.18 13.78; Si54 10.42 8.56 14.95; Si55 8.72 10.27 14.87; H79 9.07 10.61 16.58; Si81 7.76 10.85 17.54; I82 11.05 10.76 17.83; I83 8.08 13.15 18.26; I84 5.38 10.84 16.87; I85 7.88 8.96 19.06", "the path's end": "Si42 6.86 9.41 13.74; Si47 9.58 12.16 13.77; Si54 10.42 8.62 14.91; Si55 8.69 10.30 14.95; H79 11.31 8.81 18.72; Si81 8.02 10.50 17.20; I82 12.93 8.79 18.84; I83 9.27 12.19 18.46; I84 5.61 10.98 17.40; I85 8.36 8.34 18.36"}, "notes_on_the_results": {"doubts": ["Another proposed path, which might be lower, came to nothing in DFT. It reacted in another way first."]}, "run_times": ["search for the step's paths with the learned potential PET-MAD and D3(BJ) (85 atoms): 4,088 s on 16 vCPUs (AMD EPYC).", "first guesses at the step's saddles with the learned potential PET-MAD and D3(BJ) (85 atoms): 176 s on 16 vCPUs (Intel Xeon).", "searches for saddles and their ends with a learned potential, and not DFT, 3 runs (85 atoms): 7 to 242 s each on one shared H100.", "relaxations with a learned potential, and not DFT, 2 runs (83 to 85 atoms): 12 to 16 s each on one shared H100.", "checks of the proposed structures with the learned potential PET-MAD and D3(BJ), 2 runs (85 atoms): 18 to 82 s each on 8 vCPUs (AMD EPYC, Intel Xeon).", "search for the lowest product with the learned potential PET-MAD and D3(BJ) (85 atoms): 162 s on 16 vCPUs (AMD EPYC).", "single points of a molecule or a capped cluster in HSE06-D3(BJ), ωB97M-V, r²SCAN+rVV10, in a triple-zeta basis, in PySCF, 3 runs (2 to 14 atoms): 8 to 66 s each on 8 vCPUs (AMD EPYC, Intel Xeon).", "single points of a molecule or a capped cluster in HSE06-D3(BJ), ωB97M-V, r²SCAN+rVV10, in a triple-zeta basis, in PySCF, 4 runs (17 to 19 atoms): 219 to 294 s each on 16 vCPUs (AMD EPYC)."]}